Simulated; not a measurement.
{"formula": "Sc4HfZn5", "space_group": "P4/mmm", "property": "Bader charges", "method": {"name": "r²SCAN, with Bader's analysis of the density", "program": "our DFT code", "known_error": "In our tests on over 100 crystals, our DFT code's and VASP's mean charges of an element differed by 0.01 e in the median, and by about 0.3 e at most, in perchlorates, where our DFT code's match a calculation with all the electrons."}, "notes": ["Sites are numbered by element in the order of the structure's list, and are given only where an element's atoms differ by 0.05 e or more.", "A Bader charge is not an oxidation state: in a salt it's usually smaller, and in an alloy it also counts how the atoms share the space.", "Our own script averages the atoms' charges, and gives any maximum of the density on a bond between two like atoms of a non-metal or metalloid to those atoms.", "Electrons between the atoms, as in an electride, count as an atom's unless the density has a maximum there.", "The values leave out spin–orbit coupling."], "values": {"mean_charges_e": {"Sc": 1.45, "Hf": 1.07, "Zn": -1.37}, "charges_of_unlike_sites_e": {"Zn1": -1.46, "Zn2": -1.24, "Zn3": -1.46}, "mean_basin_volumes_Å3": {"Sc": 12.2, "Hf": 17.2, "Zn": 23.4}}, "structure": {"cell": {"a": 3.312, "c": 16.667}, "sites": [["Sc", "2g", 0, 0, 0.1982], ["Sc", "2g", 0, 0, 0.3994], ["Hf", "1a", 0, 0, 0], ["Zn", "1d", 0.5, 0.5, 0.5], ["Zn", "2h", 0.5, 0.5, 0.0981], ["Zn", "2h", 0.5, 0.5, 0.2979]], "relaxed_in": "r²SCAN", "starting_structure": "a calculated one from the Alexandria database"}, "ground_state": {"method": "r²SCAN", "program": "our DFT code", "energy_above_hull_meV_per_atom": 10, "magnetic_order": "none"}, "run_times": {"this_property": ["Our DFT code, r²SCAN single point with Bader charges (10 atoms, 484 k-points, spin-polarised): 40 s on 16 vCPUs (AMD EPYC)."]}}